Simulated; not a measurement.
{"formula": "Sr4CaMn2O6S2", "space_group": "P-4m2", "property": "magnetic ground state among collinear orders", "method": {"name": "r²SCAN", "program": "dft", "known_error": "On oxides and halides that come out as metals without a U in our tests, it told rightly whether a magnet has a net moment or is an antiferromagnet in 25 of 44, and gave moments to 32 of 38 that have no magnetic order. Its competing phases and elements may have used any of our builds. Put on one zero, their energies agreed within 0.13 meV per atom in nine of ten, but about one magnetic run in fifty ended in another state."}, "notes": ["The moments are spins alone, and a site's is that within a sphere whose radius is about 0.4 of its atom's shortest bond.", "A label such as O1 counts that element's sites, in the structure's order.", "The polarisation is averaged over about 0.1 eV.", "Without a U, r²SCAN can turn an insulating oxide or halide with moments into a metal.", "r²SCAN can give a metal moments that are too large, or that the real one lacks, and can choose the wrong order."], "caution": "Some of these results are doubtful; see the notes after them.", "values": {"magnetic_order": "ferromagnetic", "kind_of_order_is_decided_in_this_method": false, "net_moment_μB_per_formula_unit": 8.0, "magnetisation_T": 0.37, "site_moments_μB": {"Mn": 3.24, "O1": 0.03, "O2": 0.03, "O3": 0.12}, "spin_polarisation_at_fermi_level_percent": 100, "whole_band_gap_of_the_insulating_spin_eV": 2.86, "list_of_orders": [{"order": "parallel spins", "energy_meV_per_magnetic_atom": 0}, {"order": "spins opposed in none of the Mn–Mn pairs at 3.86 Å, none at 6.73 Å and all at 11.08 Å", "energy_meV_per_magnetic_atom": 0.0}, {"order": "spins opposed in none of the Mn–Mn pairs at 3.86 Å, all at 6.73 Å and none at 11.08 Å", "energy_meV_per_magnetic_atom": 8.6}, {"order": "spins opposed in none of the Mn–Mn pairs at 3.86 Å, all at 6.73 Å and all at 11.08 Å", "energy_meV_per_magnetic_atom": 8.7}, {"order": "spins opposed in all of the Mn–Mn pairs at 3.86 Å, half at 6.73 Å and half at 11.08 Å", "energy_meV_per_magnetic_atom": 26}]}, "structure": {"cell": {"a": 3.86, "c": 16.893}, "sites": [["Sr", "2g", 0, 0.5, 0.2041], ["Sr", "2g", 0, 0.5, 0.4199], ["Ca", "1a", 0, 0, 0], ["Mn", "2g", 0, 0.5, 0.6821], ["O", "2e", 0, 0, 0.3015], ["O", "2f", 0.5, 0.5, 0.3017], ["O", "2g", 0, 0.5, 0.5652], ["S", "2g", 0, 0.5, 0.8882]], "relaxed_in": "r²SCAN", "starting_structure": "a calculated one from the Materials Project"}, "ground_state": {"method": "r²SCAN", "program": "dft", "energy_above_hull_meV_per_atom": 93}, "notes_on_the_results": {"notes": ["By their coarse meshes of k-points, the list's energies can be several meV off.", "The magnetic order is undecided, since the lowest states are too close to rank with confidence. The values are for one of them. The pairs that O bridges at over 140° are Mn–O–Mn at 3.86 Å (164°).", "This is the lowest state found from nine collinear starts. The list's distances and energies, per Mn, are from rougher runs with fewer k-points, on the structure relaxed from parallel spins. The list leaves out further states, from +18.8 up.", "The ground state's Fermi level lies about 0.8 eV above a gap of about 0.4 eV, with 2 electrons between them for every 15 atoms. It is a half-metal, with its gap in the minority spin."]}}